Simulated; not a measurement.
{"formula": "SbPS4", "space_group": "P2_1/m", "property": "band gap under pressure", "method": {"name": "r²SCAN+rVV10, from cells of slightly less and more volume with the shape and atoms relaxed, at 0 K", "program": "dft", "known_error": "In our tests of r²SCAN on nine mostly stiff crystals without moments, the gap's dE/d ln V was on average 1.0 eV from the measured one and its dE/dP 7 meV per GPa, though a soft crystal's error per GPa can be many times that."}, "notes": ["Its molecules, chains or layers are only weakly bound to one another, so the modulus, and any slope per GPa, is rough.", "The slopes leave out spin–orbit coupling, which can change them.", "The remaining notes are on the crystal's structure and ground state.", "The gap in r²SCAN+rVV10 is typically 20 to 30% too narrow, by our tests."], "caution": "Some of these results are doubtful; see the notes after them.", "values": {"gap_slope_with_pressure_meV_per_GPa": -127, "gap_slope_with_log_volume_eV": 2.32, "least_direct_gap_slope_with_log_volume_eV": 1.91, "hydrostatic_bulk_modulus_GPa": 18.3}, "structure": {"cell": {"a": 5.763, "b": 8.346, "c": 6.222, "beta": 90.95}, "sites": [["Sb", "2e", 0.0928, 0.25, 0.1986], ["P", "2e", 0.8489, 0.25, 0.6599], ["S", "2e", 0.199, 0.25, 0.5934], ["S", "2e", 0.7021, 0.25, 0.3513], ["S", "4f", 0.2524, 0.5631, 0.158]], "relaxed_in": "r²SCAN+rVV10", "starting_structure": "a calculated one from the Open Quantum Materials Database"}, "ground_state": {"method": "r²SCAN+rVV10", "program": "dft", "energy_above_hull_meV_per_atom": 78, "band_gap_eV": 1.47, "band_gap_with_spin_orbit_eV": 1.44, "magnetic_order": "none"}, "notes_on_the_results": {"notes": ["With 2% less and more volume (steps of 0.02 in ln V), and the shape and atoms relaxed, the pressure changes by +0.40 and −0.33 GPa, which is a bulk modulus of 18.3 GPa. Each 1% of volume changes a by 0.46%, b by 0.18% and c by 0.35%, and the angles too.", "The r²SCAN+rVV10 gap changes by −44 meV when squeezed and by +49 meV when stretched, so dE/d ln V is 2.32 eV and dE/dP is −127.2 meV per GPa.", "The least direct gap changes by −36 meV when squeezed and by +41 meV when stretched, so its dE/d ln V is 1.91 eV and its dE/dP is −104.7 meV per GPa.", "Its elastic constants didn't settle whether the structure is mechanically stable, and these results are for it with its symmetry kept.", "The remaining notes are on the crystal's structure and ground state.", "Started from a learned potential's guess instead, DFT relaxes the crystal into another form, with space group P2_1/m and 23.96 Å³ per atom, which is 34 meV per atom lower.", "The crystal lies 78 meV per atom above another structure of this formula, a measured one (COD 4101248) in space group P-1."]}, "run_times": {"this_property": ["r²SCAN+rVV10 relaxation in a fixed cell, 9 runs (12 atoms, 144 k-points): from 8 s (3 steps) to 64 s (8 steps) on 16 vCPUs, summing to 4.4 min.", "r²SCAN+rVV10 single point with band energies, 3 runs (12 atoms, 36 k-points, bands at 61 k-points): 8 to 22 s each on 16 vCPUs (Intel Xeon), summing to 40 s.", "Together these used 81 vCPU-minutes."]}}